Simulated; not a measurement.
{"formula": "KSi2P3", "space_group": "C2/c", "property": "the gap in a hybrid made for molecules, with unscreened exchange at long range", "method": {"name": "a long-range corrected hybrid, starting from the crystal as relaxed in r²SCAN", "program": "dft", "settings": {"hybrid": "CAM-B3LYP"}, "run_in": "CAM-B3LYP", "as_run": ["The DFT code calculated the crystal as relaxed in r²SCAN, with no atom moved, in CAM-B3LYP, which has 19% exact exchange at short range and 65% at long range, with parameters fitted to molecules."], "in_general": "CAM-B3LYP (Yanai et al., 2004) and LC-ωPBE (Vydrov and Scuseria, 2006) lack a crystal's screening. Spin–orbit coupling and zero-point motion are left out. Allowing for those, in our tests CAM-B3LYP's gaps were 1 to 3 eV too wide in semiconductors and main-group oxides, and LC-ωPBE's 4 to 5, reaching 5 and 7 with partly filled d shells. CAM-B3LYP was within about 1 eV in alkali halides and alkaline-earth fluorides. The DFT code gives the levels and the moments. Our own scripts find the band edges, taking levels between the k-mesh's points from a like hybrid of shorter range."}, "notes": ["The DFT code calculated the crystal as relaxed in r²SCAN, with no atom moved, in CAM-B3LYP, which has 19% exact exchange at short range and 65% at long range, with parameters fitted to molecules."], "values": {"band_gap_by_CAM-B3LYP_in_eV": 4.47}, "structure": {"cell": {"a": 10.17, "b": 10.169, "c": 21.15, "beta": 96.91}, "sites": [["K", "8f", 0.0791, 0.1877, 0.0678], ["K", "8f", 0.1703, 0.4371, 0.432], ["Si", "4e", 0, 0.0605, 0.25], ["Si", "4e", 0, 0.5643, 0.25], ["Si", "8f", 0.0311, 0.1876, 0.874], ["Si", "8f", 0.2191, 0.4376, 0.6265], ["Si", "8f", 0.2481, 0.1876, 0.75], ["P", "8f", 0.0786, 0.3129, 0.5637], ["P", "8f", 0.1019, 0.4306, 0.185], ["P", "8f", 0.1155, 0.0554, 0.6838], ["P", "8f", 0.1345, 0.1942, 0.3151], ["P", "8f", 0.1487, 0.3197, 0.8162], ["P", "8f", 0.1719, 0.0624, 0.9364]], "relaxed_in": "r²SCAN", "starting_structure": "a measured one from the Crystallography Open Database"}, "notes_on_the_results": {"notes": ["Band gap (CAM-B3LYP): 4.47 eV, indirect, from a point near k = (0.33, 0.33, 0) to Γ. At their nearest, the two edges' k-points lie 0.29 Å⁻¹ apart. The least direct gap is 4.56 eV, at Γ. r²SCAN's own gap is 1.23 eV, and its least direct gap is 1.33 eV. Here k is in the reciprocal axes of the conventional cell."]}, "run_times": {"this_calculation": ["CAM-B3LYP single point (48 atoms, 9 k-points): 4.4 min on 32 vCPUs (AMD EPYC).", "The DFT code, double-range-separated hybrid single point with band energies (48 atoms, 9 k-points, bands at 6 k-points): 6.0 min on 32 vCPUs (Intel Xeon).", "Together these used 5.6 vCPU-hours."]}}